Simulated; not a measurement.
{"formula": "Y2Ni3IrGe4", "space_group": "P-4m2", "property": "magnetic moments under pressure", "method": {"name": "r²SCAN, from cells of slightly less and more volume with the shape and atoms relaxed, at 0 K", "program": "dft", "known_error": "In our tests of r²SCAN on three strongly magnetic metals, the net moment's fall with pressure was within 12% of the measured one in two of them, but three times too small in YFe₂, and in 29 crystals whose d ln m/d ln V was 1 or more, another meta-GGA found no magnetic order in half, and typically differed by a factor of two in the rest."}, "notes": ["The values leave out spin–orbit coupling."], "caution": "The crystal's structure or ground state is in some doubt; see the notes after the results.", "structure": {"cell": {"a": 4.056, "c": 9.808}, "sites": [["Y", "2g", 0, 0.5, 0.2563], ["Ni", "1a", 0, 0, 0], ["Ni", "2g", 0, 0.5, 0.6232], ["Ir", "1b", 0.5, 0.5, 0], ["Ge", "1c", 0.5, 0.5, 0.5], ["Ge", "1d", 0, 0, 0.5], ["Ge", "2g", 0, 0.5, 0.8599]], "relaxed_in": "r²SCAN", "starting_structure": "a calculated one from the Alexandria database"}, "values": {"log_moment_slope_with_log_volume": 7.06, "hydrostatic_bulk_modulus_GPa": 139}, "ground_state": {"method": "r²SCAN", "program": "dft", "energy_above_hull_meV_per_atom": 15, "magnetic_order": "antiferromagnetic", "kind_of_order_is_decided_in_this_method": false}, "notes_on_the_results": {"notes": ["With 2% less and more volume (steps of 0.02 in ln V), and the shape and atoms relaxed, in the same magnetic order, the pressure changes by +2.89 and −2.67 GPa, which is a bulk modulus of 139 GPa. Each 1% of volume changes a by 0.40% and c by 0.20%.", "The integral of the spin density's size, which is 0.06 μB per atom, changes by −16.09% when squeezed and by +12.13% when stretched, so d ln m/d ln V is 7.06.", "The remaining notes are on the crystal's structure and ground state.", "The magnetic order is undecided, since the lowest states are too close to rank with confidence. DFT often gives a metal weak moments that the real one lacks, so this one's may not be real."]}, "run_times": {"this_property": ["r²SCAN relaxation in a fixed cell, 7 runs (20 atoms, 294 k-points, spin-polarised): from 47 s (2 steps) to 4.4 min (4 steps) on 16 vCPUs (Intel Xeon), summing to 12 min."]}}